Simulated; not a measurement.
{"material": "TaGe₂ on α-Ga₂O₃(0001)", "family": "contacts to zinc oxide and gallium oxide", "design": {"semiconductor": "alpha-Ga2O3", "face": "(0001)", "contact": "TaGe2"}, "name": "TaGe₂ on α-Ga₂O₃(0001)", "semiconductor": "alpha-Ga2O3", "semiconductor_face": "(0001)", "contact": "TaGe2", "contact_structure": "CrSi₂ type", "contact_space_group": "P6_222", "spin": "none, so any magnetic order is left out", "terminating_element": null, "segregated_element": null, "method": "Periodic cells of alternating semiconductor and contact, each with two interfaces and its own orientation of the contact, which takes the strain. The learned potential PET-MAD chose each cell's endings and arrangement. Our DFT code then relaxed all but the semiconductor's middle in r²SCAN (PAW, 480 eV). A barrier joins r²SCAN's Fermi level to the bulk's HSE06 band edges through the electrostatic potential in that middle, with spin–orbit coupling in the valence edge. It and the interface energy are means of the cell's two interfaces. The interface energy is against the bulk semiconductor and the strained contact, whose strain energy is the learned potential's, at the chemical potentials given, which are in the middle of any range that is left free, and against the pure element for any added atoms. That with no reservoir has each cell at the potentials that favour it least, of those that the two crystals allow. A relaxation has settled once its forces are under 0.12 eV/Å and the next step promises under 0.03 eV, or once they are under 0.35 eV/Å and two steps have gained under 0.03 eV.", "check_against_measurements": {"summary": "This method failed its comparison with measurements on such contacts. Against published electron barriers of 28 contacts on ZnO and β-Ga₂O₃, it was 0.57 eV off (root mean square), and 0.28 eV too low on average. The difference between two contacts was 0.75 eV off, which is worse than the 0.25 eV of predicting none, as it makes barriers vary with the metal far more than measured ones do. Compounds and interface energies are unchecked. That comparison came before the search was made to favour stoichiometric faces, and a rerun of most of its cases was still worse than predicting none. The calculated gaps of ZnO and β-Ga₂O₃ are only 2.50 and 4.19 eV, against a measured 3.35 (as quoted in Allen's thesis, University of Canterbury, 2008) and 4.88 (as quoted by Mock et al., Physical Review B 96, 245205, 2017), so hole barriers are probably too low. So these values are this method's, and aren't known to be a real contact's.", "properties": {}}, "notes": ["with one cell, the barrier is that of the arrangement found, and another search could give a different one", "every interface is clean and at 0 K; the search lets the outer 3 to 4 Å of each crystal mix, which for a reactive metal can take up most or all of the contact, as that may be only 11 Å thick", "the search is short and can miss the lowest arrangement, and the barriers have no image lowering or band bending", "the k-mesh is shifted to leave out the zone's centre, so states at a band's very edge aren't sampled; a negative barrier means that the Fermi level lies in the band, and its size is rough", "VASP supplied the band edges' small steps from the k-mesh to the true extrema, and the spin–orbit shift", "in choosing the cells, any more or less O than a stoichiometric face has was priced at whichever end of the semiconductor's range of chemical potentials favours it least"], "electron_barrier_eV": 1.02, "hole_barrier_eV": 3.6, "hse06_band_gap_eV": 4.62, "interface_energy_J_per_m2": 1.9, "interface_energy_with_no_reservoir_J_per_m2": 1.9, "values_are": "means over the cells", "cells_without_a_result": 0, "barrier_standard_error_eV": 0.27, "barrier_standard_error_is": "from the 0.27 eV by which such a contact's cells usually scatter", "chemical_potentials_against_the_elements_eV": {"Ga": -2.59, "O": -1.72, "Ta": -0.3, "Ge": -0.15}, "cells": [{"contact_face": "(0001)", "contact_strains_percent": [0.3, 0.3], "area_angstrom2": 43.0, "formula": "Ga36Ge28O54Ta14", "electron_barrier_eV": 1.02, "hole_barrier_eV": 3.6, "interface_energy_J_per_m2": 1.9, "k_mesh": [6, 4, 1], "largest_force_eV_per_angstrom": 0.05, "relaxation_settled": true, "thickest_mixed_layer_angstrom": 0.0, "contact_atoms": 42, "contact_atoms_over_3.6_angstrom_from_the_semiconductors": 30, "structure_from_the_learned_potential": {"lattice_angstrom": [[4.984, 0.0, 0.0], [0.0, 8.633, 0.0], [1.95, 1.115, 36.995]], "species": ["Ta", "Ta", "Ge", "Ge", "Ge", "Ge", "Ge", "Ge", "Ta", "Ta", "Ge", "Ge", "Ga", "Ga", "O", "O", "O", "O", "O", "O", "Ga", "Ga", "Ga", "Ga", "O", "O", "O", "O", "O", "O", "Ga", "Ga", "Ga", "Ga", "O", "O", "O", "O", "O", "O", "Ga", "Ga", "Ga", "Ga", "O", "O", "O", "O", "O", "O", "Ga", "Ga", "Ga", "Ga", "O", "O", "O", "O", "O", "O", "Ga", "Ga", "Ga", "Ga", "O", "O", "O", "O", "O", "O", "Ga", "Ga", "Ga", "Ga", "O", "O", "O", "O", "O", "O", "Ga", "Ga", "Ga", "Ga", "O", "O", "O", "O", "O", "O", "Ga", "Ga", "Ga", "Ga", "O", "O", "O", "O", "O", "O", "Ga", "Ga", "Ge", "Ge", "Ta", "Ta", "Ge", "Ge", "Ge", "Ge", "Ge", "Ge", "Ta", "Ta", "Ge", "Ge", "Ta", "Ta", "Ge", "Ge", "Ge", "Ge", "Ge", "Ge", "Ta", "Ta", "Ta", "Ta", "Ge", "Ge", "Ge", "Ge"], "cartesian_positions_angstrom": [[1.769, 7.624, -14.073], [4.261, 3.308, -14.073], [4.234, 0.446, -13.999], [1.742, 4.762, -13.999], [1.784, 1.826, -13.984], [4.276, 6.143, -13.984], [1.712, 6.18, -11.76], [4.204, 1.864, -11.76], [4.259, 7.62, -11.732], [1.767, 3.304, -11.732], [1.712, 0.429, -11.73], [4.204, 4.746, -11.73], [2.357, 7.366, -9.573], [4.848, 3.05, -9.574], [4.233, 7.582, -9.636], [1.74, 3.266, -9.636], [1.68, 0.302, -8.902], [4.171, 4.619, -8.902], [4.044, 1.619, -8.794], [1.552, 5.936, -8.792], [4.972, 0.104, -8.156], [2.479, 4.42, -8.156], [0.048, 5.735, -7.552], [2.541, 1.418, -7.551], [3.483, 8.59, -6.79], [0.991, 4.275, -6.79], [0.713, 7.358, -6.761], [3.205, 3.042, -6.76], [3.293, 5.684, -6.719], [0.802, 1.367, -6.718], [-0.011, 2.875, -5.891], [2.48, 7.192, -5.891], [4.985, -0.012, -5.306], [2.493, 4.305, -5.305], [1.742, 8.5, -4.512], [4.212, 1.559, -4.524], [1.51, 2.881, -4.481], [4.235, 4.183, -4.512], [1.72, 5.876, -4.524], [4.002, 7.198, -4.481], [2.492, 1.439, -3.657], [0.0, 5.755, -3.657], [0.0, 2.878, -3.064], [2.492, 7.194, -3.064], [0.757, 4.445, -2.24], [3.249, 2.75, -2.24], [0.979, 1.439, -2.24], [3.249, 0.128, -2.24], [0.757, 7.066, -2.24], [3.471, 5.755, -2.24], [2.492, 4.316, -1.417], [0.0, 0.0, -1.417], [2.492, 1.439, -0.823], [0.0, 5.755, -0.823], [4.228, 1.311, 0.0], [1.736, 3.006, 0.0], [4.005, 4.316, 0.0], [1.736, 5.627, 0.0], [4.228, 7.322, 0.0], [1.513, 8.633, 0.0], [0.0, 2.878, 0.823], [2.492, 7.194, 0.823], [2.492, 4.316, 1.417], [4.984, 8.633, 1.417], [3.249, 5.884, 2.24], [0.757, 4.188, 2.24], [3.471, 2.878, 2.24], [0.757, 1.567, 2.24], [3.249, 8.505, 2.24], [0.979, 7.194, 2.24], [0.0, 5.755, 3.064], [2.492, 1.439, 3.064], [0.0, 2.878, 3.657], [2.492, 7.194, 3.657], [1.737, 2.741, 4.512], [4.226, 4.451, 4.481], [1.529, 5.765, 4.524], [4.229, 7.058, 4.512], [1.734, 0.135, 4.482], [4.021, 1.448, 4.524], [2.502, 4.31, 5.306], [4.994, 8.627, 5.306], [0.007, 5.764, 5.891], [2.499, 1.448, 5.892], [3.4, 8.622, 6.719], [0.908, 4.306, 6.72], [3.241, 3.062, 6.758], [0.749, 7.379, 6.757], [3.28, 5.597, 6.791], [0.788, 1.281, 6.79], [4.978, 2.827, 7.552], [2.485, 7.143, 7.552], [2.408, 4.379, 8.155], [4.9, 0.062, 8.154], [1.561, 5.941, 8.79], [4.053, 1.625, 8.79], [1.391, 3.012, 8.904], [3.883, 7.328, 8.903], [3.779, 4.441, 9.628], [1.287, 0.124, 9.628], [2.412, 1.64, 9.57], [4.904, 5.956, 9.57], [1.251, 3.043, 11.724], [3.743, 7.36, 11.724], [1.231, 0.116, 11.727], [3.723, 4.432, 11.728], [3.752, 1.6, 11.752], [1.26, 5.917, 11.752], [2.497, 7.99, 13.978], [0.005, 3.673, 13.978], [-0.026, 0.858, 13.993], [2.466, 5.174, 13.993], [2.463, 2.265, 14.061], [4.955, 6.582, 14.061], [3.686, 5.866, 16.259], [1.194, 1.549, 16.259], [3.714, 0.11, 16.248], [1.221, 4.427, 16.248], [1.251, 7.304, 16.253], [3.743, 2.987, 16.253], [3.701, 7.297, 18.494], [1.209, 2.98, 18.494], [1.238, 5.877, 18.494], [3.73, 1.56, 18.494], [3.716, 4.427, 18.494], [1.224, 0.11, 18.494], [4.958, 6.582, 20.742], [2.466, 2.266, 20.742], [4.974, 0.85, 20.728], [2.482, 5.166, 20.728], [4.946, 3.678, 20.735], [2.454, 7.995, 20.735]]}, "structure_relaxed_in_r2scan": {"lattice_angstrom": [[4.984, 0.0, 0.0], [0.0, 8.633, 0.0], [1.948, 1.14, 37.082]], "species": ["Ta", "Ta", "Ge", "Ge", "Ge", "Ge", "Ge", "Ge", "Ta", "Ta", "Ge", "Ge", "Ga", "Ga", "O", "O", "O", "O", "O", "O", "Ga", "Ga", "Ga", "Ga", "O", "O", "O", "O", "O", "O", "Ga", "Ga", "Ga", "Ga", "O", "O", "O", "O", "O", "O", "Ga", "Ga", "Ga", "Ga", "O", "O", "O", "O", "O", "O", "Ga", "Ga", "Ga", "Ga", "O", "O", "O", "O", "O", "O", "Ga", "Ga", "Ga", "Ga", "O", "O", "O", "O", "O", "O", "Ga", "Ga", "Ga", "Ga", "O", "O", "O", "O", "O", "O", "Ga", "Ga", "Ga", "Ga", "O", "O", "O", "O", "O", "O", "Ga", "Ga", "Ga", "Ga", "O", "O", "O", "O", "O", "O", "Ga", "Ga", "Ge", "Ge", "Ta", "Ta", "Ge", "Ge", "Ge", "Ge", "Ge", "Ge", "Ta", "Ta", "Ge", "Ge", "Ta", "Ta", "Ge", "Ge", "Ge", "Ge", "Ge", "Ge", "Ta", "Ta", "Ta", "Ta", "Ge", "Ge", "Ge", "Ge"], "cartesian_positions_angstrom": [[1.782, 7.577, -14.109], [4.275, 3.26, -14.109], [4.248, 0.382, -14.009], [1.756, 4.699, -14.009], [1.812, 1.797, -13.994], [4.304, 6.113, -13.994], [1.775, 6.168, -11.792], [4.267, 1.852, -11.792], [4.261, 7.589, -11.717], [1.768, 3.272, -11.718], [1.716, 0.363, -11.77], [4.208, 4.679, -11.769], [2.335, 7.366, -9.612], [4.828, 3.049, -9.612], [4.233, 7.561, -9.597], [1.74, 3.244, -9.597], [1.689, 0.287, -8.856], [4.181, 4.603, -8.856], [4.052, 1.623, -8.756], [1.56, 5.94, -8.756], [4.97, 0.104, -8.158], [2.477, 4.42, -8.158], [0.05, 5.732, -7.547], [2.543, 1.416, -7.547], [3.488, 8.596, -6.756], [0.995, 4.28, -6.756], [0.71, 7.349, -6.723], [3.202, 3.033, -6.723], [3.299, 5.682, -6.684], [0.807, 1.366, -6.684], [-0.014, 2.877, -5.894], [2.478, 7.194, -5.894], [4.985, -0.01, -5.309], [2.493, 4.307, -5.309], [1.74, 8.499, -4.489], [4.216, 1.559, -4.498], [1.51, 2.888, -4.455], [4.232, 4.183, -4.489], [1.724, 5.876, -4.498], [4.003, 7.205, -4.455], [2.492, 1.439, -3.657], [0.0, 5.755, -3.657], [0.0, 2.878, -3.064], [2.492, 7.194, -3.064], [0.757, 4.445, -2.24], [3.249, 2.75, -2.24], [0.979, 1.439, -2.24], [3.249, 0.128, -2.24], [0.757, 7.066, -2.24], [3.471, 5.755, -2.24], [2.492, 4.316, -1.417], [0.0, 0.0, -1.417], [2.492, 1.439, -0.823], [0.0, 5.755, -0.823], [4.228, 1.311, 0.0], [1.736, 3.006, 0.0], [4.005, 4.316, 0.0], [1.736, 5.627, 0.0], [4.228, 7.322, 0.0], [1.513, 8.633, 0.0], [0.0, 2.878, 0.823], [2.492, 7.194, 0.823], [2.492, 4.316, 1.417], [4.984, 8.633, 1.417], [3.249, 5.884, 2.24], [0.757, 4.188, 2.24], [3.471, 2.878, 2.24], [0.757, 1.567, 2.24], [3.249, 8.505, 2.24], [0.979, 7.194, 2.24], [0.0, 5.755, 3.064], [2.492, 1.439, 3.064], [0.0, 2.878, 3.657], [2.492, 7.194, 3.657], [1.738, 2.744, 4.489], [4.22, 4.454, 4.455], [1.525, 5.762, 4.497], [4.23, 7.06, 4.489], [1.726, 0.137, 4.454], [4.017, 1.446, 4.498], [2.5, 4.312, 5.308], [4.99, 8.629, 5.307], [0.006, 5.77, 5.895], [2.497, 1.453, 5.894], [3.396, 8.62, 6.684], [0.904, 4.302, 6.683], [3.246, 3.062, 6.723], [0.755, 7.381, 6.722], [3.27, 5.598, 6.756], [0.776, 1.28, 6.756], [4.975, 2.825, 7.547], [2.483, 7.142, 7.548], [2.406, 4.386, 8.156], [4.898, 0.069, 8.156], [1.548, 5.939, 8.758], [4.039, 1.622, 8.755], [1.396, 3.002, 8.853], [3.888, 7.318, 8.854], [3.794, 4.435, 9.598], [1.302, 0.118, 9.598], [2.418, 1.668, 9.616], [4.91, 5.985, 9.616], [1.322, 2.999, 11.766], [3.814, 7.315, 11.766], [1.26, 0.106, 11.707], [3.752, 4.423, 11.707], [3.727, 1.558, 11.794], [1.235, 5.875, 11.794], [2.504, 7.959, 14.002], [0.012, 3.642, 14.002], [0.023, 0.809, 14.022], [2.515, 5.126, 14.022], [2.492, 2.226, 14.116], [4.985, 6.543, 14.116], [3.691, 5.853, 16.303], [1.199, 1.536, 16.303], [3.735, 0.088, 16.299], [1.243, 4.405, 16.299], [1.29, 7.266, 16.294], [3.782, 2.95, 16.294], [3.715, 7.263, 18.547], [1.222, 2.947, 18.547], [1.26, 5.861, 18.544], [3.752, 1.545, 18.544], [3.735, 4.401, 18.544], [1.243, 0.085, 18.544], [4.977, 6.563, 20.8], [2.485, 2.247, 20.8], [4.994, 0.846, 20.787], [2.502, 5.162, 20.787], [4.962, 3.645, 20.792], [2.47, 7.962, 20.792]]}}], "run_times": ["structure search with the learned potential PET-MAD (132 atoms): 1,047 s on 16 vCPUs (AMD EPYC).", "r²SCAN relaxation in our DFT code (132 atoms): 247 s on 16 vCPUs (Intel Xeon).", "r²SCAN single point in our DFT code (132 atoms): 632 s on 16 vCPUs (Intel Xeon)."]}